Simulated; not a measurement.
{"formula": "RbSO2Br", "space_group": "Pmmn", "property": "band gap", "method": {"name": "HSE06, without phonons or spin–orbit coupling, but for the values that name the coupling", "program": "dft", "known_error": "In our tests on 150 semiconductors to which it gave 1 to 4 eV, HSE06 missed the measured gap by 0.3 eV on average, and was up to about 1 eV too narrow in ionic ones."}, "notes": ["HSE06's band edges were sought on its k-mesh, at points where the ground state's bands lie at or near their edges, and where its own levels pointed to a narrower gap. So a place that symmetry doesn't fix is usually taken from those bands, and is only rough.", "Coordinates of k are in the reciprocal axes of the conventional cell."], "structure": {"origin_choice": 2, "cell": {"a": 5.269, "b": 6.005, "c": 7.414}, "sites": [["Rb", "2a", 0.25, 0.25, 0.215], ["S", "2a", 0.25, 0.25, 0.7314], ["Br", "2b", 0.25, 0.75, 0.4181], ["O", "4e", 0.25, 0.0475, 0.8418]], "relaxed_in": "r²SCAN+rVV10", "starting_structure": "a calculated one, made by putting other elements into a structure from the Materials Project or the Crystallography Open Database and relaxing it with the learned potential PET-OMat"}, "values": {"band_gap_eV": 2.71, "gap_type": "direct", "valence_top_at": "near k = (0.47, 0.03, 0.03)", "conduction_bottom_at": "near k = (0.47, 0.03, 0.03)", "least_direct_gap_eV": 2.71, "band_gap_with_spin_orbit_eV": 2.68}, "ground_state": {"method": "r²SCAN+rVV10", "program": "dft", "energy_above_hull_meV_per_atom": 33, "band_gap_eV": 1.99, "magnetic_order": "none"}, "notes_on_the_results": {"notes": ["The gap with spin–orbit coupling is HSE06's, less the 0.03 eV that the coupling takes from the gap in r²SCAN on this structure.", "The remaining notes are on the crystal's structure and ground state.", "The crystal's relaxation began in space group P2_1/m with 10 atoms in the primitive cell, and ended within 0.03 Å of the higher symmetry of space group Pmmn."]}, "run_times": {"this_property": ["HSE06 single point with band energies (10 atoms, 36 k-points, bands at 5 k-points): 11 s on 16 vCPUs (AMD EPYC).", "r²SCAN single point, 2 runs (10 atoms): 7 s (36 k-points) and 12 s (144 k-points) on 4 vCPUs (AMD EPYC).", "r²SCAN single point with band energies (10 atoms, 36 k-points, bands at 99 k-points): 7 s on 16 vCPUs (AMD EPYC).", "r²SCAN single point with band energies, 2 runs (10 atoms, 36 k-points, bands at 10 k-points): 7 to 8 s each on 4 vCPUs (AMD EPYC).", "r²SCAN+SOC single point with band energies (10 atoms, 36 k-points, with a search for the band edges over many further k-points): 9 s on 16 vCPUs (AMD EPYC).", "Together these used 9.5 vCPU-minutes.", "Of these, the runs added for a study of the band edges with spin–orbit coupling (methods run: r²SCAN, r²SCAN+SOC) used 6.5 vCPU-minutes.", "A calculation may also rest on runs that weren't added for it."]}}